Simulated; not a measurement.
{"formula": "Sr8SbAs5", "space_group": "I-4", "property": "band gap", "method": {"name": "HSE06, without phonons or spin–orbit coupling", "program": "dft", "known_error": "In our tests HSE06 closed several narrow gaps, of up to 0.3 eV, and an optical one of 0.75 eV. A zero can also be false where the real crystal has a lower symmetry."}, "structure": {"cell": {"a": 9.528, "c": 9.458}, "sites": [["Sr", "8g", 0.0695, 0.1845, 0.3097], ["Sr", "8g", 0.0736, 0.3298, 0.9438], ["Sb", "2a", 0, 0, 0], ["As", "2c", 0, 0.5, 0.25], ["As", "8g", 0.1274, 0.2512, 0.627]], "relaxed_in": "r²SCAN+rVV10", "starting_structure": "a calculated one from the Alexandria database"}, "values": {"band_gap_eV": 0.0, "band_gap_with_spin_orbit_eV": null}, "ground_state": {"method": "r²SCAN+rVV10", "program": "dft", "energy_above_hull_meV_per_atom": 50, "band_gap_eV": 0.0, "band_gap_with_spin_orbit_eV": 0.0, "magnetic_order": "none"}, "notes_on_the_results": {"notes": ["HSE06 with spin–orbit coupling wasn't run, since so plain a metal would have no gap with it either.", "The remaining notes are on the crystal's structure and ground state.", "The ground state's Fermi level lies about 0.5 eV below a gap of about 1.8 eV, with 2 holes between them for every 14 atoms."]}, "run_times": {"this_property": ["HSE06 single point with band energies (14 atoms, 32 k-points, bands at 4 k-points): 50 s on 16 vCPUs (AMD EPYC)."]}}